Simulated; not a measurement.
{"formula": "Zr3Zn", "space_group": "Pm-3n", "property": "surface energy and work function", "of": {"face": "(1 1 0)", "terminations": ["Zn, with Zr at 0.97 Å beneath it as cut", "Zr, with Zr at 0.97 Å and Zr at 1.94 Å beneath it as cut"]}, "method": {"name": "r²SCAN on a slab", "program": "dft", "known_error": "In our r²SCAN tests, work functions were 0.2 eV too low on average and up to 0.7 (37 faces of 16 crystals), and five elements' mean surface energies within 21% of measurement; compounds' are untested."}, "notes": ["The surface stress is rough: in our test on one face of a metal, it went from 0.8 to 1.9 N/m with the mesh and the thickness.", "The slab's two sides differ, so its energy and stress are their means, and any pair of numbers is in the order of the terminations.", "The slab is bare and stoichiometric. A learned potential (PET-OMat) chose its cut and starting positions, from which r²SCAN relaxed it, with its middle held. A reconstruction may have been missed, and no other thickness was tried."], "structure": {"cell": {"a": 5.485}, "sites": [["Zr", "6c", 0.25, 0, 0.5], ["Zn", "2a", 0, 0, 0]], "relaxed_in": "r²SCAN", "starting_structure": "a calculated one from the Alexandria database", "slab": {"atoms": 24, "thickness_A": 11.6, "surface_cell": {"a": 5.49, "b": 7.76, "gamma": 90.0}}}, "values": {"mean_surface_energy_J_per_m2": 1.91, "work_function_eV": [4.06, 3.35], "mean_tensile_surface_stress_averaged_over_directions_N_per_m": 1.1, "outer_atoms_move_out_from_slab_middle_A": [{"Zn": -0.34}, {"Zr": -0.14}]}, "ground_state": {"method": "r²SCAN", "program": "dft", "energy_above_hull_meV_per_atom": 37, "magnetic_order": "none"}, "notes_on_the_results": {"notes": ["The cut breaks 28.2 Zr–Zn (3.07 Å) and 23.5 Zr–Zr (2.74 to 3.36 Å) bonds per nm², for the two new faces together.", "Another cut of this face gives 1.9 J/m²."]}, "run_times": {"this_property": ["The learned potential PET-OMat, first guess at the structure, which DFT may not use (8 atoms): 11 s on 4 vCPUs (AMD EPYC).", "The learned potential PET-OMat, screening and relaxations of candidate slabs, 3 runs (at most 112 atoms): from 38 s (1 face) to 2.5 min (8 faces) on 16 vCPUs (AMD EPYC), summing to 3.8 min.", "r²SCAN relaxation in a fixed cell, 5 runs (cell with vacuum): from 55 s (24 atoms, 49 k-points, 5 steps) to 67 s (24 atoms, 35 k-points, 6 steps) on 16 vCPUs (Intel Xeon), summing to 5.1 min.", "r²SCAN single point, 6 runs: from 19 s (16 atoms, 588 k-points) to 2.2 min (24 atoms, 100 k-points, cell with vacuum) on 16 vCPUs, summing to 6.1 min.", "r²SCAN single point, 3 runs (8 atoms): from 63 s (1,200 k-points) to 2.9 min (1,218 k-points) on 4 vCPUs (Intel Xeon), summing to 5.8 min.", "Together these used 4.4 vCPU-hours.", "These runs were for 5 cuts of its faces together."]}}